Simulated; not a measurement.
{"formula": "Fe(SO4)2", "space_group": "P1", "property": "magnetic ground state among collinear orders", "method": {"name": "r²SCAN+U (U = 2.5 eV on Fe)", "program": "dft", "known_error": "On oxides and halides with a U in our tests, it told rightly whether a magnet has a net moment or is an antiferromagnet in 158 of 184, missed measured ordered moments by 0.3 μB on average, and gave an order to 10 of 11 that really have none. Its competing phases and elements may have used any of our builds. Put on one zero, their energies agreed within 0.13 meV per atom in nine of ten, but about one magnetic run in fifty ended in another state."}, "notes": ["The moments are spins alone, and a site's is that within a sphere whose radius is about 0.4 of its atom's shortest bond.", "A label such as Fe1 counts that element's sites, in the structure's order.", "In our tests on oxides, the gap in r²SCAN with a U missed measured ones by 0.5 eV on average, and was about as often too wide as too narrow."], "caution": "Some of these results are doubtful; see the notes after them.", "structure": {"cell": {"a": 8.152, "b": 8.182, "c": 8.839, "alpha": 90.31, "beta": 117, "gamma": 119.34}, "sites": [["Fe", "1a", 0, 0, 0], ["Fe", "1a", 0.0045, 0.4941, 0.5173], ["Fe", "1a", 0.4075, 0.1999, 0.611], ["S", "1a", 0.198, 0.8017, 0.312], ["S", "1a", 0.2196, 0.8918, 0.8165], ["S", "1a", 0.4971, 0.6071, 0.8064], ["S", "1a", 0.5027, 0.3881, 0.3182], ["S", "1a", 0.9208, 0.3131, 0.8201], ["S", "1a", 0.9243, 0.1046, 0.3252], ["O", "1a", 0.0115, 0.3167, 0.3678], ["O", "1a", 0.0346, 0.6736, 0.3575], ["O", "1a", 0.0439, 0.7043, 0.6721], ["O", "1a", 0.084, 0.8296, 0.1412], ["O", "1a", 0.0867, 0.0705, 0.4692], ["O", "1a", 0.0948, 0.463, 0.9859], ["O", "1a", 0.1092, 0.9785, 0.8422], ["O", "1a", 0.307, 0.2338, 0.1517], ["O", "1a", 0.3288, 0.7257, 0.3124], ["O", "1a", 0.3426, 0.6378, 0.6573], ["O", "1a", 0.3487, 0.8629, 0.9797], ["O", "1a", 0.3726, 0.028, 0.7619], ["O", "1a", 0.377, 0.9944, 0.4526], ["O", "1a", 0.4302, 0.4006, 0.7675], ["O", "1a", 0.443, 0.3707, 0.4589], ["O", "1a", 0.4843, 0.6465, 0.9626], ["O", "1a", 0.5745, 0.5829, 0.3034], ["O", "1a", 0.6776, 0.3479, 0.3726], ["O", "1a", 0.7192, 0.7362, 0.8361], ["O", "1a", 0.7209, 0.9858, 0.3212], ["O", "1a", 0.7239, 0.3262, 0.7523], ["O", "1a", 0.8531, 0.1119, 0.8348], ["O", "1a", 0.9065, 0.0501, 0.1564], ["O", "1a", 0.9816, 0.3335, 0.682]], "relaxed_in": "r²SCAN+U (U = 2.5 eV on Fe)", "starting_structure": "a calculated one from the Alexandria database"}, "values": {"magnetic_order": "ferrimagnetic", "kind_of_order_is_decided_in_this_method": true, "net_moment_μB_per_formula_unit": 0.67, "magnetisation_T": 0.053, "site_moments_μB": {"Fe1": 4.05, "Fe3": 3.86, "Fe2": -4.04, "O23": 0.05, "O8": 0.05, "O22": 0.06, "O19": 0.04, "O21": 0.04, "O12": 0.04, "O10": -0.14, "O3": -0.1, "O24": -0.09, "O6": -0.08, "O16": -0.31, "O11": -0.2, "O17": -0.13, "O20": -0.15, "O9": -0.35, "O13": -0.12, "O15": -0.04, "O5": -0.05, "O1": -0.08, "O2": -0.07, "O18": -0.08}, "list_of_orders": [{"order": "the ground state's order (spins opposed in none of the Fe1–Fe3 pairs at 4.62 Å, all of the Fe2–Fe3 pairs at 4.72 Å, all at 4.75 Å and all at 4.87 Å)", "energy_meV_per_magnetic_atom": -97}, {"order": "spins opposed in all of the Fe1–Fe3 pairs at 4.62 Å, none of the Fe2–Fe3 pairs at 4.72 Å, none at 4.75 Å and none at 4.87 Å", "energy_meV_per_magnetic_atom": -89}, {"order": "spins opposed in none of the Fe1–Fe3 pairs at 4.62 Å, all of the Fe2–Fe3 pairs at 4.72 Å, all at 4.75 Å and none at 4.87 Å", "energy_meV_per_magnetic_atom": -89}, {"order": "parallel spins", "energy_meV_per_magnetic_atom": 0}]}, "ground_state": {"method": "r²SCAN+U", "program": "dft", "energy_above_hull_meV_per_atom": 102}, "notes_on_the_results": {"notes": ["By their coarse meshes of k-points, the list's energies can be several meV off.", "The crystal's relaxation began in space group R3 with 33 atoms in the primitive cell, and didn't keep that symmetry.", "Spins are parallel out to 4.60 Å, and opposed in all of the Fe2–Fe3 pairs at 4.73 Å and in all at 4.75 Å.", "This is the lowest state found from 29 collinear starts. The list's distances and energies, per Fe, are from rougher runs with fewer k-points, on one structure close to the final one. With the two compared states relaxed and with the full k-points, this state lies 21 meV per Fe below parallel spins. The list leaves out further states, from −80 up.", "The starting structure's symmetry leaves electrons in a partly filled degenerate level, so strains that split it were tried too, and led to this state.", "Parallel spins gain 17.1 meV per Fe on leaving the crystal's symmetry, under which the electrons share a degenerate level's orbitals equally. That comes from filling some of those orbitals rather than others, together with the distortion, and mostly from the filling if the atoms hardly move. The comparison of the orders allows for it.", "The electrons with a U may settle in several states, and this is the lowest that a search found in this cell. A run that starts from free atoms' orbitals, with high parallel spins, ends instead in a metal. That lies 2 meV per atom above the lowest state that a search of the orbitals finds, with both on a starting guess that a learned potential had relaxed and DFT hadn't."]}}